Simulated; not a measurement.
{"formula": "Sr4SbSe2", "space_group": "Cmcm", "property": "Bader charges", "method": {"name": "r²SCAN+rVV10, with Bader's analysis of the density", "program": "our DFT code", "known_error": "In our tests on over 100 crystals, our DFT code's and VASP's mean charges of an element differed by 0.01 e in the median, and by about 0.3 e at most, in perchlorates, where our DFT code's match a calculation with all the electrons."}, "notes": ["Sites are numbered by element in the order of the structure's list, and are given only where an element's atoms differ by 0.05 e or more.", "A Bader charge is not an oxidation state: in a salt it's usually smaller, and in an alloy it also counts how the atoms share the space.", "Our own script averages the atoms' charges, and gives any maximum of the density on a bond between two like atoms of a non-metal or metalloid to those atoms.", "Electrons between the atoms, as in an electride, count as an atom's unless the density has a maximum there.", "The values leave out spin–orbit coupling.", "The remaining notes are on the crystal's structure and ground state.", "r²SCAN+rVV10 can give a metal moments that are too large, or that the real one lacks, and can choose the wrong order."], "caution": "The crystal's structure or ground state is in some doubt; see the notes after the results.", "structure": {"cell": {"a": 4.529, "b": 14.444, "c": 14.838}, "sites": [["Sr", "4a", 0, 0, 0], ["Sr", "4c", 0, 0.4448, 0.25], ["Sr", "8f", 0, 0.2706, 0.625], ["Sb", "4c", 0, 0.1118, 0.25], ["Se", "8f", 0, 0.3661, 0.0566]], "relaxed_in": "r²SCAN+rVV10", "starting_structure": "a calculated one from the Alexandria database"}, "values": {"mean_charges_e": {"Sr": 1.38, "Sb": -2.07, "Se": -1.56}, "charges_of_unlike_sites_e": {"Sr1": 1.49, "Sr2": 1.33, "Sr3": 1.34}, "mean_basin_volumes_Å3": {"Sr": 22.4, "Sb": 61.1, "Se": 42.5}, "electrons_outside_the_atoms_per_formula_unit": 0.32}, "ground_state": {"method": "r²SCAN+rVV10", "program": "our DFT code", "energy_above_hull_meV_per_atom": 71, "magnetic_order": "ferromagnetic", "kind_of_order_is_decided_in_this_method": false}, "notes_on_the_results": {"notes": ["The density has maxima away from the nuclei, whose 0.32 electrons per formula unit belong to no atom.", "The basins leave out 3% of the cell, where the density is under 0.001 electrons per bohr³ or belongs to no atom.", "The remaining notes are on the crystal's structure and ground state.", "The magnetic order is undecided, since a rougher run with opposed spins, which are slight within the atomic spheres, ended near or below parallel spins and wasn't followed up.", "The ground state's bands, in r²SCAN+rVV10, touch or overlap only slightly, and that functional can close a real gap."]}, "run_times": {"this_property": ["Our DFT code, r²SCAN+rVV10 single point with Bader charges (14 atoms, 192 k-points, spin-polarised): 1.9 min on 16 vCPUs (Intel Xeon)."]}}